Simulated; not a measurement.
{"material": "amorphous SiO₂/largely crystalline HfO₂ with an oxide layer of 75% Nb and 25% Ge", "family": "dipole layers between amorphous silica and largely crystalline hafnia", "design": {"dopant": "Ge", "codopant": "Nb", "share": 75}, "added_cations_1e14_per_cm2": {"Ge": 1.81, "Nb": 5.44}, "method": "Learned potentials made this structure. NEP89 quenched the two films, and PET-MAD relaxed them, and then, with every mass set to 25 u, melted the middle of the stack at 5000 K, held it at 3200 K for 4.5 ps, cooled it to 1400 K in 9 ps and then to 100 K, and relaxed it. r²SCAN at 500 eV (PAW, Γ point, dipole correction) then relaxed it for up to 12 steps, towards 0.12 eV/Å. Atoms tagged 0 stayed where the potentials put them, and those tagged 2 moved as one body. The undoped stacks' and crystalline oxides' values were calculated beforehand in the DFT code, with the same PAW files. A threshold shift is the vacuum step of a blank, which is the same stack with a layer of HfO₂, less this stack's.", "check_against_measurements": "This method missed its check: for six elements, differences between mean shifts were 0.32 V off, where 0.25 was allowed and predicting no change gives 0.44. That supports a large change's direction, and not its size. The other quantities are unchecked. No measured shift was compared for Ge. No measured shift was compared for Nb.", "limits": "There is no silicon channel, gate metal or fixed charge, and the layer was put at the interface by hand. The potentials have no explicit long-range electrostatics. PET-MAD's energies favour large dipoles more than r²SCAN's do, so it probably exaggerates differences between layers. The slab's free faces can set its gap. The melt's height is fixed by an assumed volume for each oxide, which the added thickness mostly repeats.", "note": "This is one small glass. Its step scatters from glass to glass by 0.6 to 1.2 V, depending on the layer, so only the mean of many is a prediction. A state's shares are as the DFT code divides it among the atoms, and another division would give other shares.", "zero_of_the_shifts": "The blank only adds HfO₂ to HfO₂, which should shift nothing, yet its vacuum step lies 0.26 ± 0.05 V from that of the stack with no layer, for an unknown cause. So the zero of these shifts is unsure by about that much, and those from the blank were mostly more negative than the measured ones. This layer's mean shift is negative from the blank and positive from the stack with no layer, so the calculation doesn't show which way it moves a threshold.", "threshold_shift_of_all_cells_V": {"mean": -0.16, "standard_error": 0.061, "cells": 126, "mean_from_the_stack_with_no_layer": 0.1}, "r2SCAN": {"vacuum_step_hafnia_less_silica_eV": -0.734, "slab_gap_eV": 2.826, "highest_filled_state_shares": {"Si": 0.0, "O": 0.93, "Hf": 0.05, "Nb": 0.01, "Ge": 0.0}, "lowest_empty_state_shares": {"Si": 0.01, "O": 0.33, "Hf": 0.03, "Nb": 0.64, "Ge": 0.0}, "threshold_shift_V": -1.099, "largest_force_left_eV_per_angstrom": 0.317, "dopants": {"Ge": {"effective_coordination_number": 4.8, "oxygen_bond_angstrom": 1.821, "share_of_its_oxygens_on_Si": 0.1, "share_of_its_oxygens_on_Hf": 0.6}, "Nb": {"effective_coordination_number": 4.81, "oxygen_bond_angstrom": 1.933, "share_of_its_oxygens_on_Si": 0.19, "share_of_its_oxygens_on_Hf": 0.59}}, "Si_O_Si_bridges": 44, "oxygens_on_one_Si": 8, "O_O_bonds": 0}, "structure_from_the_learned_potentials": {"cell_angstrom": [10.5, 10.5, 30.0], "elements": "Si O O O O Si O Si O O O O O O O O Si O O O O Si Si O Si Si Si Si O O O O O O O O O Si O O O Si Si O O O Si O Si Si Si Si O O Si O O O O O O O Si Si O O Si Si O Si O O Hf O O O Hf O O Hf O Hf Hf Hf O O O Hf Hf Hf O O O O O O O O O O O Hf O Hf Hf O O O Hf Hf O Hf O Hf O O O O O Hf Hf O O O O O Hf O O O O Hf Hf O Hf O O O O O O O Hf Hf O O O O O O O O O O Nb O O O O Ge O Nb O Nb Nb Ge Nb O O Nb O", "tags": "111110011001101000000000011101110111111111001001100110110110101100000001212111111121211212121212122122221121111111212222212221112212211122221222111111111111111111111111111", "positions_angstrom": [[7.676, 6.96, 14.552], [4.226, 4.875, 10.483], [10.279, 0.922, 11.94], [8.075, 8.199, 15.529], [3.905, 0.142, 10.395], [8.188, 0.898, 6.963], [1.486, 5.811, 5.315], [0.725, 10.116, 11.728], [10.122, 3.722, 15.803], [5.612, 6.841, 7.311], [10.018, 4.666, 8.574], [6.593, 4.248, 11.729], [8.292, 3.443, 13.701], [2.063, 1.444, 7.934], [8.576, 8.912, 10.646], [3.98, 1.221, 5.986], [5.26, 0.381, 6.557], [0.76, 6.857, 7.63], [5.217, 0.581, 8.157], [10.128, 4.132, 6.067], [8.543, 2.496, 7.29], [6.962, 6.324, 8.11], [1.515, 7.2, 6.224], [6.756, 0.891, 6.151], [4.861, 9.972, 9.265], [2.844, 5.64, 10.909], [7.662, 3.15, 12.232], [3.694, 10.378, 11.98], [9.312, 0.175, 5.989], [1.969, 3.144, 14.091], [5.662, 6.66, 11.757], [3.203, 7.218, 11.11], [3.102, 7.544, 6.437], [8.195, 7.353, 13.012], [2.178, 10.132, 12.474], [2.907, 8.829, 15.75], [6.236, 9.449, 9.908], [10.25, 2.251, 11.0], [1.204, 10.181, 10.163], [10.494, 1.815, 9.45], [6.543, 5.558, 9.466], [4.365, 7.508, 12.189], [1.259, 4.335, 6.028], [4.125, 8.691, 8.572], [1.623, 5.608, 9.882], [7.865, 5.227, 7.244], [2.407, 1.551, 6.304], [4.433, 0.935, 12.932], [9.365, 4.376, 14.495], [0.943, 5.465, 8.451], [9.067, 4.085, 7.323], [7.712, 9.149, 9.3], [6.469, 1.212, 15.012], [0.387, 9.993, 7.854], [8.695, 8.729, 12.274], [10.332, 8.922, 12.383], [1.448, 0.438, 5.608], [8.0, 10.404, 17.053], [4.696, 9.088, 12.276], [7.754, 7.709, 8.542], [8.845, 3.024, 11.13], [8.077, 10.421, 8.309], [5.764, 5.304, 10.849], [1.347, 4.0, 12.886], [0.643, 8.482, 5.671], [5.111, 9.277, 6.232], [0.287, 9.986, 6.23], [4.492, 8.036, 7.115], [2.027, 2.975, 5.57], [0.948, 0.635, 8.855], [1.867, 4.512, 7.531], [0.971, 3.149, 11.55], [8.665, 9.81, 23.147], [10.045, 3.227, 18.466], [4.784, 9.803, 24.633], [1.908, 9.931, 18.258], [10.312, 1.07, 20.604], [9.225, 6.305, 20.994], [3.597, 9.759, 20.999], [0.514, 4.782, 17.394], [1.372, 4.798, 19.412], [2.728, 6.297, 18.772], [0.83, 1.049, 24.244], [9.746, 1.699, 17.129], [7.55, 1.061, 22.864], [1.406, 6.525, 17.342], [1.47, 7.58, 19.896], [6.082, 1.056, 24.258], [5.48, 4.561, 20.668], [3.422, 6.294, 23.153], [6.23, 2.799, 20.976], [1.975, 9.796, 24.671], [0.925, 9.818, 20.74], [4.784, 6.298, 24.635], [3.722, 8.151, 19.049], [1.977, 6.294, 24.672], [0.256, 0.236, 15.944], [7.23, 6.31, 24.685], [1.979, 2.795, 24.671], [5.544, 10.279, 17.064], [4.834, 4.554, 22.67], [0.832, 8.047, 24.248], [4.83, 1.051, 22.672], [0.831, 4.547, 24.247], [3.028, 2.865, 15.705], [1.344, 2.137, 20.238], [4.787, 2.806, 24.626], [7.743, 9.832, 13.003], [7.775, 9.872, 19.147], [10.142, 8.097, 20.606], [3.934, 1.358, 19.02], [5.201, 1.188, 20.512], [2.632, 4.218, 17.23], [9.598, 4.388, 20.179], [10.077, 1.061, 22.66], [3.755, 3.083, 20.941], [10.082, 8.055, 22.664], [4.834, 8.046, 22.675], [10.034, 9.81, 24.618], [6.081, 4.556, 24.26], [8.668, 6.31, 23.153], [6.375, 6.652, 20.202], [7.552, 8.058, 22.867], [7.23, 2.808, 24.68], [7.227, 9.808, 24.677], [3.851, 6.29, 20.998], [2.731, 2.927, 19.157], [4.136, 6.615, 16.888], [2.304, 1.046, 22.856], [10.036, 6.305, 24.626], [7.932, 2.437, 16.785], [8.666, 2.811, 23.149], [3.42, 9.797, 23.154], [6.172, 9.74, 20.448], [5.001, 8.046, 20.597], [6.105, 6.625, 14.869], [10.079, 4.558, 22.664], [2.308, 8.045, 22.863], [7.552, 4.563, 22.869], [2.304, 4.546, 22.858], [9.077, 2.694, 21.048], [10.038, 2.806, 24.62], [6.083, 8.054, 24.262], [3.42, 2.798, 23.149], [5.013, 2.86, 17.064], [0.022, 4.762, 13.422], [9.505, 0.611, 18.826], [6.734, 1.236, 19.006], [6.888, 1.744, 12.316], [8.878, 9.814, 20.996], [4.412, 4.756, 18.867], [7.587, 4.67, 19.724], [3.323, 0.932, 15.542], [6.756, 5.504, 17.306], [7.715, 6.405, 18.731], [2.414, 5.074, 12.346], [3.739, 7.131, 13.65], [6.724, 8.179, 17.986], [8.869, 8.101, 19.064], [2.351, 9.218, 19.802], [5.636, 9.137, 14.927], [1.994, 10.486, 16.482], [9.427, 5.696, 18.327], [5.031, 4.894, 16.861], [4.358, 7.755, 15.279], [6.875, 9.139, 16.436], [6.345, 1.496, 17.149], [4.434, 4.348, 15.212], [1.636, 1.96, 17.182], [6.228, 0.404, 13.467], [8.612, 5.704, 14.991]]}, "structure_after_r2SCAN": {"cell_angstrom": [10.5, 10.5, 30.0], "elements": "Si O O O O Si O Si O O O O O O O O Si O O O O Si Si O Si Si Si Si O O O O O O O O O Si O O O Si Si O O O Si O Si Si Si Si O O Si O O O O O O O Si Si O O Si Si O Si O O Hf O O O Hf O O Hf O Hf Hf Hf O O O Hf Hf Hf O O O O O O O O O O O Hf O Hf Hf O O O Hf Hf O Hf O Hf O O O O O Hf Hf O O O O O Hf O O O O Hf Hf O Hf O O O O O O O Hf Hf O O O O O O O O O O Nb O O O O Ge O Nb O Nb Nb Ge Nb O O Nb O", "tags": "111110011001101000000000011101110111111111001001100110110110101100000001212111111121211212121212122122221121111111212222212221112212211122221222111111111111111111111111111", "positions_angstrom": [[7.963, 7.118, 14.6], [4.326, 5.014, 10.44], [10.43, 1.08, 11.973], [8.296, 8.328, 15.626], [3.949, 0.18, 10.388], [8.188, 0.898, 6.963], [1.486, 5.811, 5.315], [0.858, 10.262, 11.754], [10.52, 3.954, 15.689], [5.612, 6.841, 7.311], [10.018, 4.666, 8.574], [6.719, 4.384, 11.755], [8.452, 3.701, 13.737], [2.063, 1.444, 7.934], [8.633, 8.965, 10.627], [3.98, 1.221, 5.986], [5.26, 0.381, 6.557], [0.76, 6.857, 7.63], [5.217, 0.581, 8.157], [10.128, 4.132, 6.067], [8.543, 2.496, 7.29], [6.962, 6.324, 8.11], [1.515, 7.2, 6.224], [6.756, 0.891, 6.151], [4.861, 9.972, 9.265], [2.949, 5.801, 10.832], [7.849, 3.348, 12.265], [3.841, 10.52, 11.991], [9.312, 0.175, 5.989], [2.264, 3.331, 13.977], [5.776, 6.795, 11.711], [3.318, 7.374, 11.071], [3.102, 7.544, 6.437], [8.347, 7.514, 13.034], [2.316, 10.32, 12.487], [3.155, 9.17, 15.589], [6.242, 9.436, 9.898], [10.399, 2.374, 10.984], [1.265, 10.235, 10.173], [10.509, 1.836, 9.446], [6.628, 5.56, 9.471], [4.478, 7.627, 12.168], [1.259, 4.335, 6.028], [4.125, 8.691, 8.572], [1.707, 5.708, 9.83], [7.865, 5.227, 7.244], [2.407, 1.551, 6.304], [4.658, 1.119, 12.811], [9.65, 4.571, 14.436], [0.943, 5.465, 8.451], [9.067, 4.085, 7.323], [7.726, 9.148, 9.3], [6.745, 1.387, 14.994], [0.387, 9.993, 7.854], [8.825, 8.862, 12.249], [10.454, 9.061, 12.364], [1.448, 0.438, 5.608], [8.306, 10.676, 16.924], [4.79, 9.209, 12.324], [7.754, 7.709, 8.542], [9.049, 3.231, 11.176], [8.077, 10.421, 8.309], [5.86, 5.402, 10.865], [1.554, 4.107, 12.77], [0.643, 8.482, 5.671], [5.111, 9.277, 6.232], [0.287, 9.986, 6.23], [4.492, 8.036, 7.115], [2.027, 2.975, 5.57], [0.948, 0.635, 8.855], [1.867, 4.512, 7.531], [1.204, 3.222, 11.437], [9.419, 10.186, 22.918], [10.666, 3.565, 18.282], [5.538, 10.18, 24.404], [2.585, 10.326, 18.097], [11.035, 1.433, 20.344], [9.917, 6.665, 20.772], [4.301, 10.159, 20.749], [1.14, 5.139, 17.189], [2.033, 5.076, 19.155], [3.395, 6.641, 18.618], [1.584, 1.425, 24.015], [10.081, 2.164, 16.96], [8.304, 1.438, 22.635], [1.996, 6.869, 17.202], [2.131, 7.919, 19.729], [6.836, 1.432, 24.029], [6.131, 4.943, 20.416], [4.176, 6.67, 22.924], [6.958, 3.21, 20.822], [2.73, 10.172, 24.442], [1.596, 10.162, 20.538], [5.539, 6.674, 24.406], [4.358, 8.506, 18.839], [2.731, 6.67, 24.443], [0.706, 0.768, 15.855], [7.984, 6.686, 24.456], [2.734, 3.171, 24.442], [5.833, 10.513, 17.059], [5.589, 4.93, 22.441], [1.587, 8.423, 24.02], [5.585, 1.428, 22.443], [1.586, 4.923, 24.018], [3.606, 3.177, 15.419], [2.148, 2.337, 19.874], [5.542, 3.182, 24.398], [7.917, 9.993, 12.972], [8.434, 10.22, 19.024], [10.796, 8.453, 20.37], [4.954, 1.946, 18.599], [5.944, 1.633, 20.357], [3.263, 4.606, 16.879], [10.242, 4.758, 19.966], [10.832, 1.437, 22.431], [4.462, 3.358, 20.698], [10.836, 8.431, 22.436], [5.589, 8.422, 22.446], [10.789, 10.186, 24.389], [6.835, 4.932, 24.031], [9.422, 6.686, 22.924], [7.068, 6.934, 20.131], [8.307, 8.434, 22.638], [7.984, 3.184, 24.451], [7.981, 10.184, 24.448], [4.538, 6.66, 20.745], [3.462, 3.324, 18.851], [4.603, 6.969, 16.738], [3.058, 1.423, 22.627], [10.79, 6.681, 24.397], [8.25, 2.725, 16.702], [9.42, 3.187, 22.92], [4.175, 10.174, 22.925], [6.877, 10.127, 20.374], [5.741, 8.434, 20.303], [6.418, 6.67, 14.874], [10.833, 4.934, 22.435], [3.062, 8.421, 22.634], [8.306, 4.939, 22.64], [3.058, 4.922, 22.629], [9.826, 3.05, 20.827], [10.792, 3.182, 24.391], [6.837, 8.43, 24.033], [4.174, 3.174, 22.92], [5.585, 3.303, 16.583], [0.202, 4.859, 13.244], [10.1, 0.965, 18.608], [7.429, 1.559, 18.896], [7.132, 1.917, 12.329], [9.599, 10.181, 20.782], [4.976, 5.083, 18.634], [8.247, 4.996, 19.519], [3.809, 1.204, 15.289], [7.259, 5.873, 17.197], [8.299, 6.714, 18.537], [2.55, 5.254, 12.273], [3.932, 7.221, 13.643], [7.128, 8.513, 18.115], [9.477, 8.438, 18.835], [3.023, 9.564, 19.625], [5.944, 9.31, 14.89], [2.449, 10.952, 16.354], [10.038, 6.029, 18.099], [5.569, 5.268, 16.384], [4.539, 8.079, 15.183], [7.154, 9.381, 16.488], [6.641, 1.747, 17.149], [4.822, 4.736, 14.783], [2.441, 2.35, 17.048], [6.433, 0.586, 13.463], [9.014, 5.942, 14.972]]}, "run_times": ["melt and quench of 2 cells with the learned potential PET-MAD, 64 runs (171 atoms): 3,231 to 6,951 s each on 4 vCPUs (AMD EPYC).", "r²SCAN relaxation, 127 runs (171 atoms): 97 to 907 s each on 16 vCPUs (AMD EPYC, Intel Xeon).", "HSE06 single point, 4 runs (171 atoms): 388 to 1,281 s each on 16 vCPUs (AMD EPYC, Intel Xeon)."]}